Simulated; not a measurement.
{"material": "amorphous B₀.₈Hf₀.₂O₁.₃₇N₀.₁₅ on GaN", "family": "amorphous insulators on GaN and silicon carbide", "design": {"channel": "GaN", "host": "B", "guest": "Hf", "share": 0.2, "nitrogen": 0.1}, "what": "one periodic stack of amorphous B₀.₈Hf₀.₂O₁.₃₇N₀.₁₅ and GaN(0001), with two interfaces", "formula": "Ga120Hf10B40H18N128O77", "method": "Quenched from the melt with the learned potential PET-MAD, and partly relaxed in r²SCAN with the channel's inner planes held. The barriers use this stack's line-up, HSE06 edges for the channel, and dielectric-dependent PBE0 edges for the vibrating glass. The channel is two mirrored halves, whose backs are capped with hydrogen and face each other across a gap.", "check_against_measurements": {"summary": "Barriers for holes were compared with 18 photoemission values from three groups, mostly of simple oxides on GaN. A change of insulator within one group's values was 0.63 eV off, against 1.03 eV for predicting no change, but among the metal oxides alone it was hardly better than predicting no change. Barriers for electrons failed the same check (1.6 eV off, no better than no change), and oxynitrides, the interface's own dipole and the other properties are unchecked.", "properties": {"barrier for holes": {"bar": "missed, with an error in a change of 0.63 eV, where 0.5 was allowed and predicting no change gives 1.03", "least_change_taken_as_resolved": "0.65 eV"}}, "failed": {"barrier for electrons": "an error in a change of 1.63 eV, against a bar of 0.50 and 1.60 for predicting no change"}}, "known_limit": "Against 12 measured cases on GaN and SiC, ten of this method's conduction edges were within about 0.8 eV, as often high as low. MgO's was about 3 eV too low, and that of an oxide of Al and Ti 1.5 eV too high. So a change in the barrier for electrons between insulators was no better than predicting none.", "caveats": ["By our own rule, a cell is partly crystallised if its cations' strongest Bragg peak is over half a perfect crystal's. Glassy ones have 0.15 to 0.4 of it, and some lie between.", "The hybrid's gaps of these glasses can miss those of real films by about 2 eV either way. Silica's is 9.9 eV against a measured 8.9 (Afanas'ev and Stesmans, 2000), and MgO's barriers on GaN are 2.3 eV for holes and 0.1 for electrons, against a measured 1.2 and 2.8 (Supardan and colleagues, 2019)."], "quench_ps": 13.8, "partly_crystallised": false, "strongest_bragg_peak_of_the_cations": 0.164, "barriers_ev": {"electrons": 3.425, "holes": 1.412}, "r2scan_gap_at_one_k_point_ev": 1.617, "largest_force_left_ev_angstrom": 0.039, "structure_from_learned_potential": {"lattice_angstrom": [[9.567, 5.524, 0.0], [-9.567, 5.524, 0.0], [0.0, 0.0, 47.283]], "sites_fractional": [["Ga", 0.9956, 0.4949, 0.5923], ["Ga", 0.167, 0.8368, 0.5936], ["Ga", 0.9914, 0.99, 0.5925], ["Ga", 0.1662, 0.3398, 0.5954], ["Ga", 0.3311, 0.6635, 0.5871], ["Ga", 0.338, 0.1873, 0.5935], ["Ga", 0.4999, 0.5005, 0.5916], ["Ga", 0.6598, 0.8307, 0.5942], ["Ga", 0.4994, 0.0021, 0.5942], ["Ga", 0.6676, 0.3293, 0.5916], ["Ga", 0.8349, 0.6675, 0.591], ["Ga", 0.8292, 0.1594, 0.5917], ["N", 0.1642, 0.6655, 0.5804], ["N", 0.3343, 0.0107, 0.5821], ["N", 0.1607, 0.1667, 0.5821], ["N", 0.334, 0.4992, 0.5782], ["N", 0.4939, 0.8346, 0.5787], ["N", 0.5067, 0.3382, 0.5779], ["N", 0.667, 0.6689, 0.5797], ["N", 0.8272, 0.9936, 0.5788], ["N", 0.6669, 0.1639, 0.5785], ["N", 0.8308, 0.4992, 0.5789], ["N", 0.002, 0.8316, 0.5781], ["N", 0.9966, 0.3286, 0.5797], ["Ga", 0.1652, 0.6667, 0.538], ["Ga", 0.3341, 0.002, 0.5394], ["Ga", 0.1656, 0.1666, 0.5394], ["Ga", 0.3332, 0.4985, 0.5373], ["Ga", 0.5009, 0.835, 0.5377], ["Ga", 0.5011, 0.3337, 0.5374], ["Ga", 0.6668, 0.6675, 0.5384], ["Ga", 0.8324, 0.999, 0.5381], ["Ga", 0.667, 0.1663, 0.5379], ["Ga", 0.8325, 0.4997, 0.5379], ["Ga", 0.0004, 0.8333, 0.5377], ["Ga", 0.9997, 0.3322, 0.5385], ["N", 0.0, 0.5, 0.5249], ["N", 0.1667, 0.8333, 0.5249], ["N", 0.0, 0.0, 0.5249], ["N", 0.1667, 0.3333, 0.5249], ["N", 0.3333, 0.6667, 0.5249], ["N", 0.3333, 0.1667, 0.5249], ["N", 0.5, 0.5, 0.5249], ["N", 0.6667, 0.8333, 0.5249], ["N", 0.5, 0.0, 0.5249], ["N", 0.6667, 0.3333, 0.5249], ["N", 0.8333, 0.6667, 0.5249], ["N", 0.8333, 0.1667, 0.5249], ["Ga", 0.0, 0.5, 0.4835], ["Ga", 0.1667, 0.8333, 0.4835], ["Ga", 0.0, 0.0, 0.4835], ["Ga", 0.1667, 0.3333, 0.4835], ["Ga", 0.3333, 0.6667, 0.4835], ["Ga", 0.3333, 0.1667, 0.4835], ["Ga", 0.5, 0.5, 0.4835], ["Ga", 0.6667, 0.8333, 0.4835], ["Ga", 0.5, 0.0, 0.4835], ["Ga", 0.6667, 0.3333, 0.4835], ["Ga", 0.8333, 0.6667, 0.4835], ["Ga", 0.8333, 0.1667, 0.4835], ["N", 0.1667, 0.6667, 0.47], ["N", 0.3333, 1.0, 0.47], ["N", 0.1667, 0.1667, 0.47], ["N", 0.3333, 0.5, 0.47], ["N", 0.5, 0.8333, 0.47], ["N", 0.5, 0.3333, 0.47], ["N", 0.6667, 0.6667, 0.47], ["N", 0.8333, 1.0, 0.47], ["N", 0.6667, 0.1667, 0.47], ["N", 0.8333, 0.5, 0.47], ["N", 0.0, 0.8333, 0.47], ["N", 1.0, 0.3333, 0.47], ["Ga", 0.1667, 0.6667, 0.4286], ["Ga", 0.3333, 1.0, 0.4286], ["Ga", 0.1667, 0.1667, 0.4286], ["Ga", 0.3333, 0.5, 0.4286], ["Ga", 0.5, 0.8333, 0.4286], ["Ga", 0.5, 0.3333, 0.4286], ["Ga", 0.6667, 0.6667, 0.4286], ["Ga", 0.8333, 1.0, 0.4286], ["Ga", 0.6667, 0.1667, 0.4286], ["Ga", 0.8333, 0.5, 0.4286], ["Ga", 0.0, 0.8333, 0.4286], ["Ga", 1.0, 0.3333, 0.4286], ["N", 0.0, 0.5, 0.4151], ["N", 0.1667, 0.8333, 0.4151], ["N", 0.0, 0.0, 0.4151], ["N", 0.1667, 0.3333, 0.4151], ["N", 0.3333, 0.6667, 0.4151], ["N", 0.3333, 0.1667, 0.4151], ["N", 0.5, 0.5, 0.4151], ["N", 0.6667, 0.8333, 0.4151], ["N", 0.5, 0.0, 0.4151], ["N", 0.6667, 0.3333, 0.4151], ["N", 0.8333, 0.6667, 0.4151], ["N", 0.8333, 0.1667, 0.4151], ["Ga", 0.0, 0.5, 0.3737], ["Ga", 0.1667, 0.8333, 0.3737], ["Ga", 0.0, 0.0, 0.3737], ["Ga", 0.1667, 0.3333, 0.3737], ["Ga", 0.3333, 0.6667, 0.3737], ["Ga", 0.3333, 0.1667, 0.3737], ["Ga", 0.5, 0.5, 0.3737], ["Ga", 0.6667, 0.8333, 0.3737], ["Ga", 0.5, 0.0, 0.3737], ["Ga", 0.6667, 0.3333, 0.3737], ["Ga", 0.8333, 0.6667, 0.3737], ["Ga", 0.8333, 0.1667, 0.3737], ["N", 0.1667, 0.6667, 0.3601], ["N", 0.3333, 1.0, 0.3601], ["N", 0.1667, 0.1667, 0.3601], ["N", 0.3333, 0.5, 0.3601], ["N", 0.5, 0.8333, 0.3601], ["N", 0.5, 0.3333, 0.3601], ["N", 0.6667, 0.6667, 0.3601], ["N", 0.8333, 1.0, 0.3601], ["N", 0.6667, 0.1667, 0.3601], ["N", 0.8333, 0.5, 0.3601], ["N", 0.0, 0.8333, 0.3601], ["N", 1.0, 0.3333, 0.3601], ["H", 0.3333, 1.0, 0.3386], ["H", 0.1667, 0.1667, 0.3386], ["H", 0.3333, 0.5, 0.3386], ["H", 0.5, 0.8333, 0.3386], ["H", 0.6667, 0.6667, 0.3386], ["H", 0.6667, 0.1667, 0.3386], ["H", 0.8333, 0.5, 0.3386], ["H", 0.0, 0.8333, 0.3386], ["H", 1.0, 0.3333, 0.3386], ["Ga", 0.0054, 0.4995, 0.0008], ["Ga", 0.1717, 0.8345, 0.0012], ["Ga", 0.0024, 0.9998, 0.9994], ["Ga", 0.1694, 0.3359, 0.9999], ["Ga", 0.3402, 0.6704, 0.0024], ["Ga", 0.3366, 0.1643, 0.0035], ["Ga", 0.5016, 0.4954, 0.0002], ["Ga", 0.6684, 0.8338, 0.0009], ["Ga", 0.4994, 0.0036, 0.0017], ["Ga", 0.6675, 0.3364, 0.9985], ["Ga", 0.841, 0.6641, 0.0018], ["Ga", 0.8336, 0.1634, 0.9973], ["N", 0.1701, 0.6659, 0.0147], ["N", 0.331, 0.9975, 0.016], ["N", 0.1687, 0.1689, 0.0131], ["N", 0.3375, 0.5002, 0.0139], ["N", 0.5039, 0.8376, 0.0151], ["N", 0.502, 0.3315, 0.0151], ["N", 0.671, 0.6641, 0.0122], ["N", 0.8366, 0.0005, 0.0133], ["N", 0.6714, 0.1712, 0.0125], ["N", 0.8388, 0.4981, 0.0139], ["N", 0.0028, 0.8338, 0.014], ["N", 0.0009, 0.3314, 0.0124], ["Ga", 0.1669, 0.6666, 0.0554], ["Ga", 0.3329, 0.9991, 0.0562], ["Ga", 0.1665, 0.1669, 0.0548], ["Ga", 0.3339, 0.4997, 0.055], ["Ga", 0.5006, 0.8342, 0.0556], ["Ga", 0.5011, 0.3334, 0.0555], ["Ga", 0.6671, 0.6663, 0.0546], ["Ga", 0.834, 0.0008, 0.0544], ["Ga", 0.6682, 0.1681, 0.0541], ["Ga", 0.8337, 0.499, 0.055], ["Ga", 0.0007, 0.834, 0.055], ["Ga", 0.9996, 0.3326, 0.0544], ["N", 0.0, 0.5, 0.0685], ["N", 0.1667, 0.8333, 0.0685], ["N", 0.0, 0.0, 0.0685], ["N", 0.1667, 0.3333, 0.0685], ["N", 0.3333, 0.6667, 0.0685], ["N", 0.3333, 0.1667, 0.0685], ["N", 0.5, 0.5, 0.0685], ["N", 0.6667, 0.8333, 0.0685], ["N", 0.5, 0.0, 0.0685], ["N", 0.6667, 0.3333, 0.0685], ["N", 0.8333, 0.6667, 0.0685], ["N", 0.8333, 0.1667, 0.0685], ["Ga", 0.0, 0.5, 0.1099], ["Ga", 0.1667, 0.8333, 0.1099], ["Ga", 0.0, 0.0, 0.1099], ["Ga", 0.1667, 0.3333, 0.1099], ["Ga", 0.3333, 0.6667, 0.1099], ["Ga", 0.3333, 0.1667, 0.1099], ["Ga", 0.5, 0.5, 0.1099], ["Ga", 0.6667, 0.8333, 0.1099], ["Ga", 0.5, 0.0, 0.1099], ["Ga", 0.6667, 0.3333, 0.1099], ["Ga", 0.8333, 0.6667, 0.1099], ["Ga", 0.8333, 0.1667, 0.1099], ["N", 0.1667, 0.6667, 0.1234], ["N", 0.3333, 1.0, 0.1234], ["N", 0.1667, 0.1667, 0.1234], ["N", 0.3333, 0.5, 0.1234], ["N", 0.5, 0.8333, 0.1234], ["N", 0.5, 0.3333, 0.1234], ["N", 0.6667, 0.6667, 0.1234], ["N", 0.8333, 1.0, 0.1234], ["N", 0.6667, 0.1667, 0.1234], ["N", 0.8333, 0.5, 0.1234], ["N", 0.0, 0.8333, 0.1234], ["N", 1.0, 0.3333, 0.1234], ["Ga", 0.1667, 0.6667, 0.1648], ["Ga", 0.3333, 1.0, 0.1648], ["Ga", 0.1667, 0.1667, 0.1648], ["Ga", 0.3333, 0.5, 0.1648], ["Ga", 0.5, 0.8333, 0.1648], ["Ga", 0.5, 0.3333, 0.1648], ["Ga", 0.6667, 0.6667, 0.1648], ["Ga", 0.8333, 1.0, 0.1648], ["Ga", 0.6667, 0.1667, 0.1648], ["Ga", 0.8333, 0.5, 0.1648], ["Ga", 0.0, 0.8333, 0.1648], ["Ga", 1.0, 0.3333, 0.1648], ["N", 0.0, 0.5, 0.1783], ["N", 0.1667, 0.8333, 0.1783], ["N", 0.0, 0.0, 0.1783], ["N", 0.1667, 0.3333, 0.1783], ["N", 0.3333, 0.6667, 0.1783], ["N", 0.3333, 0.1667, 0.1783], ["N", 0.5, 0.5, 0.1783], ["N", 0.6667, 0.8333, 0.1783], ["N", 0.5, 0.0, 0.1783], ["N", 0.6667, 0.3333, 0.1783], ["N", 0.8333, 0.6667, 0.1783], ["N", 0.8333, 0.1667, 0.1783], ["Ga", 0.0, 0.5, 0.2197], ["Ga", 0.1667, 0.8333, 0.2197], ["Ga", 0.0, 0.0, 0.2197], ["Ga", 0.1667, 0.3333, 0.2197], ["Ga", 0.3333, 0.6667, 0.2197], ["Ga", 0.3333, 0.1667, 0.2197], ["Ga", 0.5, 0.5, 0.2197], ["Ga", 0.6667, 0.8333, 0.2197], ["Ga", 0.5, 0.0, 0.2197], ["Ga", 0.6667, 0.3333, 0.2197], ["Ga", 0.8333, 0.6667, 0.2197], ["Ga", 0.8333, 0.1667, 0.2197], ["N", 0.1667, 0.6667, 0.2333], ["N", 0.3333, 1.0, 0.2333], ["N", 0.1667, 0.1667, 0.2333], ["N", 0.3333, 0.5, 0.2333], ["N", 0.5, 0.8333, 0.2333], ["N", 0.5, 0.3333, 0.2333], ["N", 0.6667, 0.6667, 0.2333], ["N", 0.8333, 1.0, 0.2333], ["N", 0.6667, 0.1667, 0.2333], ["N", 0.8333, 0.5, 0.2333], ["N", 0.0, 0.8333, 0.2333], ["N", 1.0, 0.3333, 0.2333], ["H", 0.3333, 1.0, 0.2548], ["H", 0.1667, 0.1667, 0.2548], ["H", 0.3333, 0.5, 0.2548], ["H", 0.5, 0.8333, 0.2548], ["H", 0.6667, 0.6667, 0.2548], ["H", 0.6667, 0.1667, 0.2548], ["H", 0.8333, 0.5, 0.2548], ["H", 0.0, 0.8333, 0.2548], ["H", 1.0, 0.3333, 0.2548], ["N", 0.6043, 0.8252, 0.6326], ["O", 0.3854, 0.9548, 0.7182], ["O", 0.643, 0.9805, 0.6742], ["O", 0.6961, 0.5844, 0.9346], ["B", 0.5681, 0.4364, 0.8453], ["B", 0.7054, 0.679, 0.7607], ["B", 0.155, 0.5869, 0.8743], ["O", 0.6847, 0.0352, 0.923], ["Hf", 0.9054, 0.9928, 0.7427], ["B", 0.5628, 0.1696, 0.643], ["B", 0.0481, 0.9313, 0.7964], ["O", 0.8317, 0.6681, 0.6314], ["B", 0.4155, 0.4276, 0.6432], ["B", 0.4238, 0.5467, 0.8292], ["B", 0.1348, 0.2274, 0.8207], ["N", 0.5044, 0.4787, 0.8243], ["O", 0.761, 0.0125, 0.7184], ["B", 0.3258, 0.2429, 0.7911], ["N", 0.1098, 0.9421, 0.821], ["O", 0.0262, 0.223, 0.6367], ["B", 0.2511, 0.9999, 0.8194], ["O", 0.3373, 0.122, 0.7983], ["O", 0.9631, 0.4556, 0.8078], ["B", 0.1115, 0.3585, 0.6488], ["B", 0.3673, 0.9848, 0.7448], ["B", 0.7589, 0.4151, 0.8628], ["Hf", 0.3137, 0.3756, 0.8777], ["O", 0.5198, 0.3506, 0.9219], ["O", 0.4882, 0.4494, 0.9622], ["O", 0.0804, 0.1657, 0.7263], ["Hf", 0.8698, 0.5261, 0.6574], ["O", 0.5074, 0.4004, 0.872], ["O", 0.4438, 0.35, 0.7796], ["B", 0.0368, 0.6721, 0.9596], ["O", 0.8528, 0.1667, 0.9592], ["O", 0.9988, 0.1867, 0.8213], ["Hf", 0.3201, 0.708, 0.8264], ["O", 0.2559, 0.7294, 0.8703], ["O", 0.9471, 0.4649, 0.6291], ["O", 0.3548, 0.6775, 0.9635], ["B", 0.7543, 0.3394, 0.7091], ["B", 0.8059, 0.5738, 0.7257], ["O", 0.1176, 0.5368, 0.8463], ["O", 0.6088, 0.5956, 0.7806], ["B", 0.8946, 0.1473, 0.8014], ["B", 0.6403, 0.9732, 0.6419], ["O", 0.9011, 0.6594, 0.9618], ["B", 0.4612, 0.1224, 0.7874], ["O", 0.345, 0.5079, 0.7119], ["O", 0.8824, 0.8156, 0.9286], ["O", 0.2396, 0.2145, 0.9031], ["O", 0.4853, 0.1553, 0.6666], ["O", 0.3627, 0.0486, 0.9223], ["B", 0.5684, 0.3303, 0.8951], ["O", 0.6519, 0.2203, 0.7207], ["O", 0.5081, 0.1898, 0.8848], ["O", 0.2526, 0.8947, 0.7602], ["O", 0.5057, 0.566, 0.6317], ["O", 0.7758, 0.6112, 0.75], ["B", 0.5353, 0.6949, 0.6469], ["B", 0.9788, 0.4658, 0.8357], ["B", 0.9342, 0.9511, 0.9389], ["O", 0.8895, 0.0928, 0.6761], ["Hf", 0.525, 0.88, 0.9423], ["O", 0.1196, 0.5202, 0.8984], ["O", 0.0498, 0.4064, 0.744], ["O", 0.6393, 0.2981, 0.6302], ["O", 0.8939, 0.0319, 0.9245], ["O", 0.7146, 0.403, 0.8898], ["O", 0.2049, 0.2389, 0.7952], ["O", 0.8201, 0.8001, 0.6695], ["O", 0.8838, 0.4252, 0.8568], ["O", 0.0504, 0.6611, 0.7603], ["B", 0.4363, 0.0673, 0.8981], ["O", 0.341, 0.1446, 0.9638], ["N", 0.5525, 0.1172, 0.8076], ["B", 0.4741, 0.9944, 0.8251], ["O", 0.8969, 0.1054, 0.7753], ["O", 0.8267, 0.4583, 0.7274], ["N", 0.4646, 0.0019, 0.9633], ["O", 0.6726, 0.3859, 0.962], ["O", 0.4287, 0.9508, 0.8855], ["B", 0.4074, 0.5354, 0.6867], ["Hf", 0.1429, 0.3538, 0.7157], ["B", 0.8586, 0.7723, 0.6953], ["O", 0.3879, 0.4185, 0.671], ["B", 0.1591, 0.7692, 0.6552], ["O", 0.9316, 0.8657, 0.7141], ["O", 0.1906, 0.3628, 0.9601], ["O", 0.4833, 0.6676, 0.6742], ["B", 0.9022, 0.1269, 0.6487], ["N", 0.476, 0.1145, 0.7578], ["O", 0.3359, 0.9606, 0.8319], ["B", 0.8111, 0.0805, 0.9361], ["O", 0.2313, 0.7296, 0.7937], ["O", 0.4999, 0.8897, 0.8296], ["O", 0.3818, 0.5692, 0.8552], ["Hf", 0.9352, 0.4528, 0.7665], ["O", 0.0226, 0.0011, 0.9613], ["O", 0.6506, 0.8392, 0.9632], ["B", 0.7655, 0.0261, 0.691], ["O", 0.0422, 0.5482, 0.9598], ["B", 0.3515, 0.8132, 0.8911], ["B", 0.5236, 0.4773, 0.7934], ["Hf", 0.4501, 0.9704, 0.6798], ["O", 0.2016, 0.4467, 0.6289], ["O", 0.1502, 0.7976, 0.9622], ["O", 0.0995, 0.3818, 0.6762], ["Hf", 0.3159, 0.2955, 0.9396], ["O", 0.785, 0.1591, 0.8121], ["O", 0.2102, 0.2718, 0.8445], ["O", 0.8073, 0.6238, 0.6989], ["O", 0.9958, 0.9189, 0.7725], ["O", 0.6844, 0.4276, 0.8402], ["B", 0.8648, 0.8015, 0.6427], ["O", 0.1373, 0.8232, 0.6312], ["O", 0.3661, 0.7493, 0.914], ["Hf", 0.2208, 0.5396, 0.9368], ["O", 0.3716, 0.324, 0.624], ["N", 0.544, 0.0297, 0.6333], ["O", 0.2907, 0.809, 0.6642], ["B", 0.3923, 0.0625, 0.9507], ["O", 0.787, 0.0833, 0.6313], ["O", 0.789, 0.3563, 0.682], ["O", 0.3814, 0.5917, 0.8065], ["O", 0.7295, 0.8032, 0.7541], ["O", 0.3327, 0.473, 0.9155], ["O", 0.9253, 0.9212, 0.6281], ["B", 0.8236, 0.6875, 0.9403], ["B", 0.6953, 0.1809, 0.7966], ["B", 0.6237, 0.2001, 0.7497], ["O", 0.046, 0.6761, 0.6709], ["B", 0.6084, 0.4456, 0.9464], ["B", 0.1749, 0.7592, 0.7706], ["N", 0.731, 0.2614, 0.7705]]}, "structure_after_r2scan": {"lattice_angstrom": [[9.567, 5.524, 0.0], [-9.567, 5.524, 0.0], [0.0, 0.0, 47.283]], "sites_fractional": [["Ga", 0.9936, 0.4933, 0.5935], ["Ga", 0.1667, 0.8344, 0.5942], ["Ga", 0.9919, 0.9898, 0.5924], ["Ga", 0.165, 0.3376, 0.5955], ["Ga", 0.3302, 0.6616, 0.5881], ["Ga", 0.3362, 0.185, 0.5942], ["Ga", 0.5011, 0.5014, 0.5914], ["Ga", 0.6595, 0.8285, 0.5943], ["Ga", 0.4992, 0.9991, 0.5946], ["Ga", 0.6645, 0.3258, 0.5924], ["Ga", 0.8349, 0.6663, 0.5919], ["Ga", 0.8282, 0.157, 0.5922], ["N", 0.1631, 0.6632, 0.5805], ["N", 0.3337, 0.0088, 0.5825], ["N", 0.1598, 0.1655, 0.5816], ["N", 0.3338, 0.4978, 0.5784], ["N", 0.4936, 0.832, 0.5789], ["N", 0.5049, 0.3378, 0.5783], ["N", 0.668, 0.6682, 0.5796], ["N", 0.8269, 0.9922, 0.5788], ["N", 0.6665, 0.1622, 0.5787], ["N", 0.8285, 0.4971, 0.5795], ["N", 0.0019, 0.8299, 0.5785], ["N", 0.995, 0.3278, 0.5801], ["Ga", 0.1651, 0.6663, 0.5384], ["Ga", 0.3339, 0.0019, 0.5398], ["Ga", 0.1656, 0.1667, 0.5394], ["Ga", 0.3331, 0.4986, 0.5375], ["Ga", 0.5005, 0.8347, 0.5379], ["Ga", 0.501, 0.3337, 0.5378], ["Ga", 0.6673, 0.6676, 0.5384], ["Ga", 0.8323, 0.999, 0.5382], ["Ga", 0.667, 0.1662, 0.5381], ["Ga", 0.8322, 0.4995, 0.5384], ["Ga", 0.0003, 0.833, 0.538], ["Ga", 0.9993, 0.3323, 0.5389], ["N", 0.0, 0.5, 0.5249], ["N", 0.1667, 0.8333, 0.5249], ["N", 0.0, 0.0, 0.5249], ["N", 0.1667, 0.3333, 0.5249], ["N", 0.3333, 0.6667, 0.5249], ["N", 0.3333, 0.1667, 0.5249], ["N", 0.5, 0.5, 0.5249], ["N", 0.6667, 0.8333, 0.5249], ["N", 0.5, 0.0, 0.5249], ["N", 0.6667, 0.3333, 0.5249], ["N", 0.8333, 0.6667, 0.5249], ["N", 0.8333, 0.1667, 0.5249], ["Ga", 0.0, 0.5, 0.4835], ["Ga", 0.1667, 0.8333, 0.4835], ["Ga", 0.0, 0.0, 0.4835], ["Ga", 0.1667, 0.3333, 0.4835], ["Ga", 0.3333, 0.6667, 0.4835], ["Ga", 0.3333, 0.1667, 0.4835], ["Ga", 0.5, 0.5, 0.4835], ["Ga", 0.6667, 0.8333, 0.4835], ["Ga", 0.5, 0.0, 0.4835], ["Ga", 0.6667, 0.3333, 0.4835], ["Ga", 0.8333, 0.6667, 0.4835], ["Ga", 0.8333, 0.1667, 0.4835], ["N", 0.1667, 0.6667, 0.47], ["N", 0.3333, 1.0, 0.47], ["N", 0.1667, 0.1667, 0.47], ["N", 0.3333, 0.5, 0.47], ["N", 0.5, 0.8333, 0.47], ["N", 0.5, 0.3333, 0.47], ["N", 0.6667, 0.6667, 0.47], ["N", 0.8333, 1.0, 0.47], ["N", 0.6667, 0.1667, 0.47], ["N", 0.8333, 0.5, 0.47], ["N", 0.0, 0.8333, 0.47], ["N", 1.0, 0.3333, 0.47], ["Ga", 0.1667, 0.6667, 0.4286], ["Ga", 0.3333, 1.0, 0.4286], ["Ga", 0.1667, 0.1667, 0.4286], ["Ga", 0.3333, 0.5, 0.4286], ["Ga", 0.5, 0.8333, 0.4286], ["Ga", 0.5, 0.3333, 0.4286], ["Ga", 0.6667, 0.6667, 0.4286], ["Ga", 0.8333, 1.0, 0.4286], ["Ga", 0.6667, 0.1667, 0.4286], ["Ga", 0.8333, 0.5, 0.4286], ["Ga", 0.0, 0.8333, 0.4286], ["Ga", 1.0, 0.3333, 0.4286], ["N", 0.0, 0.5, 0.4151], ["N", 0.1667, 0.8333, 0.4151], ["N", 0.0, 0.0, 0.4151], ["N", 0.1667, 0.3333, 0.4151], ["N", 0.3333, 0.6667, 0.4151], ["N", 0.3333, 0.1667, 0.4151], ["N", 0.5, 0.5, 0.4151], ["N", 0.6667, 0.8333, 0.4151], ["N", 0.5, 0.0, 0.4151], ["N", 0.6667, 0.3333, 0.4151], ["N", 0.8333, 0.6667, 0.4151], ["N", 0.8333, 0.1667, 0.4151], ["Ga", 0.0, 0.5, 0.3737], ["Ga", 0.1667, 0.8333, 0.3737], ["Ga", 0.0, 0.0, 0.3737], ["Ga", 0.1667, 0.3333, 0.3737], ["Ga", 0.3333, 0.6667, 0.3737], ["Ga", 0.3333, 0.1667, 0.3737], ["Ga", 0.5, 0.5, 0.3737], ["Ga", 0.6667, 0.8333, 0.3737], ["Ga", 0.5, 0.0, 0.3737], ["Ga", 0.6667, 0.3333, 0.3737], ["Ga", 0.8333, 0.6667, 0.3737], ["Ga", 0.8333, 0.1667, 0.3737], ["N", 0.1667, 0.6667, 0.3601], ["N", 0.3333, 1.0, 0.3601], ["N", 0.1667, 0.1667, 0.3601], ["N", 0.3333, 0.5, 0.3601], ["N", 0.5, 0.8333, 0.3601], ["N", 0.5, 0.3333, 0.3601], ["N", 0.6667, 0.6667, 0.3601], ["N", 0.8333, 1.0, 0.3601], ["N", 0.6667, 0.1667, 0.3601], ["N", 0.8333, 0.5, 0.3601], ["N", 0.0, 0.8333, 0.3601], ["N", 1.0, 0.3333, 0.3601], ["H", 0.3333, 1.0, 0.3386], ["H", 0.1667, 0.1667, 0.3386], ["H", 0.3333, 0.5, 0.3386], ["H", 0.5, 0.8333, 0.3386], ["H", 0.6667, 0.6667, 0.3386], ["H", 0.6667, 0.1667, 0.3386], ["H", 0.8333, 0.5, 0.3386], ["H", 0.0, 0.8333, 0.3386], ["H", 1.0, 0.3333, 0.3386], ["Ga", 0.0042, 0.5008, 0.0007], ["Ga", 0.171, 0.8355, 0.0013], ["Ga", 0.0015, 0.001, 0.9996], ["Ga", 0.1688, 0.3374, 0.9998], ["Ga", 0.3393, 0.6713, 0.0021], ["Ga", 0.3358, 0.1658, 0.0035], ["Ga", 0.5003, 0.496, 1.0], ["Ga", 0.6666, 0.8354, 0.0006], ["Ga", 0.4983, 0.0049, 0.001], ["Ga", 0.6664, 0.3378, 0.9979], ["Ga", 0.8396, 0.6658, 0.0018], ["Ga", 0.8325, 0.1645, 0.9974], ["N", 0.1694, 0.6668, 0.0146], ["N", 0.3304, 0.9987, 0.0159], ["N", 0.1679, 0.17, 0.0131], ["N", 0.3371, 0.5016, 0.0139], ["N", 0.5025, 0.839, 0.015], ["N", 0.5016, 0.3329, 0.0151], ["N", 0.67, 0.6656, 0.0121], ["N", 0.8356, 0.0015, 0.0134], ["N", 0.6703, 0.1725, 0.0124], ["N", 0.8378, 0.4994, 0.0138], ["N", 0.0023, 0.835, 0.0141], ["N", 0.0002, 0.3329, 0.0123], ["Ga", 0.1669, 0.6667, 0.0553], ["Ga", 0.333, 0.9993, 0.0561], ["Ga", 0.1664, 0.1672, 0.0547], ["Ga", 0.3339, 0.4999, 0.0549], ["Ga", 0.5003, 0.8345, 0.0554], ["Ga", 0.5011, 0.3336, 0.0554], ["Ga", 0.6669, 0.6665, 0.0544], ["Ga", 0.8337, 0.0008, 0.0544], ["Ga", 0.6678, 0.1682, 0.0539], ["Ga", 0.8335, 0.499, 0.0549], ["Ga", 0.0006, 0.8341, 0.055], ["Ga", 0.9995, 0.3328, 0.0543], ["N", 0.0, 0.5, 0.0685], ["N", 0.1667, 0.8333, 0.0685], ["N", 0.0, 0.0, 0.0685], ["N", 0.1667, 0.3333, 0.0685], ["N", 0.3333, 0.6667, 0.0685], ["N", 0.3333, 0.1667, 0.0685], ["N", 0.5, 0.5, 0.0685], ["N", 0.6667, 0.8333, 0.0685], ["N", 0.5, 0.0, 0.0685], ["N", 0.6667, 0.3333, 0.0685], ["N", 0.8333, 0.6667, 0.0685], ["N", 0.8333, 0.1667, 0.0685], ["Ga", 0.0, 0.5, 0.1099], ["Ga", 0.1667, 0.8333, 0.1099], ["Ga", 0.0, 0.0, 0.1099], ["Ga", 0.1667, 0.3333, 0.1099], ["Ga", 0.3333, 0.6667, 0.1099], ["Ga", 0.3333, 0.1667, 0.1099], ["Ga", 0.5, 0.5, 0.1099], ["Ga", 0.6667, 0.8333, 0.1099], ["Ga", 0.5, 0.0, 0.1099], ["Ga", 0.6667, 0.3333, 0.1099], ["Ga", 0.8333, 0.6667, 0.1099], ["Ga", 0.8333, 0.1667, 0.1099], ["N", 0.1667, 0.6667, 0.1234], ["N", 0.3333, 1.0, 0.1234], ["N", 0.1667, 0.1667, 0.1234], ["N", 0.3333, 0.5, 0.1234], ["N", 0.5, 0.8333, 0.1234], ["N", 0.5, 0.3333, 0.1234], ["N", 0.6667, 0.6667, 0.1234], ["N", 0.8333, 1.0, 0.1234], ["N", 0.6667, 0.1667, 0.1234], ["N", 0.8333, 0.5, 0.1234], ["N", 0.0, 0.8333, 0.1234], ["N", 1.0, 0.3333, 0.1234], ["Ga", 0.1667, 0.6667, 0.1648], ["Ga", 0.3333, 1.0, 0.1648], ["Ga", 0.1667, 0.1667, 0.1648], ["Ga", 0.3333, 0.5, 0.1648], ["Ga", 0.5, 0.8333, 0.1648], ["Ga", 0.5, 0.3333, 0.1648], ["Ga", 0.6667, 0.6667, 0.1648], ["Ga", 0.8333, 1.0, 0.1648], ["Ga", 0.6667, 0.1667, 0.1648], ["Ga", 0.8333, 0.5, 0.1648], ["Ga", 0.0, 0.8333, 0.1648], ["Ga", 1.0, 0.3333, 0.1648], ["N", 0.0, 0.5, 0.1783], ["N", 0.1667, 0.8333, 0.1783], ["N", 0.0, 0.0, 0.1783], ["N", 0.1667, 0.3333, 0.1783], ["N", 0.3333, 0.6667, 0.1783], ["N", 0.3333, 0.1667, 0.1783], ["N", 0.5, 0.5, 0.1783], ["N", 0.6667, 0.8333, 0.1783], ["N", 0.5, 0.0, 0.1783], ["N", 0.6667, 0.3333, 0.1783], ["N", 0.8333, 0.6667, 0.1783], ["N", 0.8333, 0.1667, 0.1783], ["Ga", 0.0, 0.5, 0.2197], ["Ga", 0.1667, 0.8333, 0.2197], ["Ga", 0.0, 0.0, 0.2197], ["Ga", 0.1667, 0.3333, 0.2197], ["Ga", 0.3333, 0.6667, 0.2197], ["Ga", 0.3333, 0.1667, 0.2197], ["Ga", 0.5, 0.5, 0.2197], ["Ga", 0.6667, 0.8333, 0.2197], ["Ga", 0.5, 0.0, 0.2197], ["Ga", 0.6667, 0.3333, 0.2197], ["Ga", 0.8333, 0.6667, 0.2197], ["Ga", 0.8333, 0.1667, 0.2197], ["N", 0.1667, 0.6667, 0.2333], ["N", 0.3333, 1.0, 0.2333], ["N", 0.1667, 0.1667, 0.2333], ["N", 0.3333, 0.5, 0.2333], ["N", 0.5, 0.8333, 0.2333], ["N", 0.5, 0.3333, 0.2333], ["N", 0.6667, 0.6667, 0.2333], ["N", 0.8333, 1.0, 0.2333], ["N", 0.6667, 0.1667, 0.2333], ["N", 0.8333, 0.5, 0.2333], ["N", 0.0, 0.8333, 0.2333], ["N", 1.0, 0.3333, 0.2333], ["H", 0.3333, 1.0, 0.2548], ["H", 0.1667, 0.1667, 0.2548], ["H", 0.3333, 0.5, 0.2548], ["H", 0.5, 0.8333, 0.2548], ["H", 0.6667, 0.6667, 0.2548], ["H", 0.6667, 0.1667, 0.2548], ["H", 0.8333, 0.5, 0.2548], ["H", 0.0, 0.8333, 0.2548], ["H", 1.0, 0.3333, 0.2548], ["N", 0.6025, 0.8144, 0.6329], ["O", 0.384, 0.9427, 0.7198], ["O", 0.6439, 0.973, 0.6743], ["O", 0.6921, 0.5871, 0.9344], ["B", 0.5557, 0.4391, 0.844], ["B", 0.6845, 0.6788, 0.7593], ["B", 0.1447, 0.5862, 0.8742], ["O", 0.6792, 0.037, 0.9227], ["Hf", 0.8957, 0.992, 0.7445], ["B", 0.5551, 0.1566, 0.6436], ["B", 0.0239, 0.9317, 0.8001], ["O", 0.8317, 0.6714, 0.6324], ["B", 0.41, 0.4133, 0.6436], ["B", 0.4111, 0.5501, 0.8286], ["B", 0.1132, 0.2283, 0.8215], ["N", 0.4916, 0.4824, 0.8233], ["O", 0.7628, 0.0215, 0.7184], ["B", 0.3024, 0.2423, 0.7909], ["N", 0.0941, 0.956, 0.8239], ["O", 0.024, 0.2215, 0.6362], ["B", 0.2342, 0.0103, 0.8214], ["O", 0.3155, 0.122, 0.7979], ["O", 0.9571, 0.4428, 0.8072], ["B", 0.1089, 0.3565, 0.6487], ["B", 0.3528, 0.9795, 0.7448], ["B", 0.7474, 0.4182, 0.8611], ["Hf", 0.3043, 0.3814, 0.8774], ["O", 0.5147, 0.354, 0.9211], ["O", 0.4847, 0.451, 0.962], ["O", 0.0751, 0.1648, 0.7283], ["Hf", 0.8709, 0.5326, 0.6591], ["O", 0.4948, 0.4003, 0.8708], ["O", 0.4183, 0.35, 0.779], ["B", 0.0331, 0.6743, 0.9594], ["O", 0.8446, 0.1679, 0.9594], ["O", 0.9753, 0.1801, 0.8228], ["Hf", 0.3041, 0.7087, 0.8261], ["O", 0.2417, 0.7306, 0.8707], ["O", 0.9399, 0.4655, 0.6301], ["O", 0.351, 0.6785, 0.9633], ["B", 0.7391, 0.3379, 0.7097], ["B", 0.7943, 0.5737, 0.7263], ["O", 0.1069, 0.537, 0.8462], ["O", 0.5823, 0.5947, 0.778], ["B", 0.8733, 0.1428, 0.8024], ["B", 0.6368, 0.9634, 0.6424], ["O", 0.8973, 0.6619, 0.9616], ["B", 0.4398, 0.1228, 0.7872], ["O", 0.3409, 0.5004, 0.7122], ["O", 0.8784, 0.8188, 0.9286], ["O", 0.2358, 0.2194, 0.9023], ["O", 0.4813, 0.1418, 0.6678], ["O", 0.3549, 0.0551, 0.9223], ["B", 0.5588, 0.3323, 0.8938], ["O", 0.6373, 0.2167, 0.7208], ["O", 0.4979, 0.1906, 0.8841], ["O", 0.23, 0.8909, 0.7584], ["O", 0.5024, 0.5519, 0.6317], ["O", 0.7564, 0.6106, 0.7497], ["B", 0.533, 0.6832, 0.647], ["B", 0.969, 0.4615, 0.8351], ["B", 0.9303, 0.9547, 0.9388], ["O", 0.8917, 0.0926, 0.6759], ["Hf", 0.5201, 0.8806, 0.9412], ["O", 0.1123, 0.5171, 0.8981], ["O", 0.0368, 0.4025, 0.7428], ["O", 0.6228, 0.2837, 0.6301], ["O", 0.8909, 0.0367, 0.9246], ["O", 0.7041, 0.4053, 0.8882], ["O", 0.1819, 0.2376, 0.796], ["O", 0.838, 0.8128, 0.6707], ["O", 0.8724, 0.4272, 0.8555], ["O", 0.0313, 0.6543, 0.7614], ["B", 0.4268, 0.0696, 0.8979], ["O", 0.3377, 0.1468, 0.9642], ["N", 0.531, 0.1182, 0.8074], ["B", 0.4528, 0.0006, 0.8262], ["O", 0.8825, 0.1062, 0.7761], ["O", 0.8081, 0.4542, 0.7287], ["N", 0.4588, 0.0012, 0.9626], ["O", 0.668, 0.387, 0.9616], ["O", 0.4199, 0.9509, 0.8866], ["B", 0.4038, 0.5248, 0.687], ["Hf", 0.1363, 0.3499, 0.7161], ["B", 0.8646, 0.7778, 0.6968], ["O", 0.3856, 0.408, 0.6716], ["B", 0.1608, 0.7632, 0.6561], ["O", 0.9311, 0.8666, 0.7168], ["O", 0.188, 0.3643, 0.9603], ["O", 0.4823, 0.6566, 0.6742], ["B", 0.9015, 0.1226, 0.6484], ["N", 0.4567, 0.1119, 0.7577], ["O", 0.321, 0.9775, 0.835], ["B", 0.8056, 0.0833, 0.936], ["O", 0.2132, 0.7414, 0.7951], ["O", 0.4757, 0.8932, 0.8304], ["O", 0.3745, 0.5761, 0.8549], ["Hf", 0.9212, 0.4442, 0.7663], ["O", 0.0175, 0.0036, 0.9615], ["O", 0.6459, 0.8439, 0.9631], ["B", 0.7678, 0.027, 0.6909], ["O", 0.0385, 0.5501, 0.9599], ["B", 0.3402, 0.8126, 0.8912], ["B", 0.5028, 0.4782, 0.7921], ["Hf", 0.4509, 0.961, 0.6818], ["O", 0.1991, 0.446, 0.6289], ["O", 0.1461, 0.7994, 0.9625], ["O", 0.0967, 0.3781, 0.6761], ["Hf", 0.3126, 0.2963, 0.9389], ["O", 0.7597, 0.1491, 0.8124], ["O", 0.1919, 0.2815, 0.8448], ["O", 0.8084, 0.6281, 0.6994], ["O", 0.9652, 0.9068, 0.7765], ["O", 0.6734, 0.4322, 0.8387], ["B", 0.8713, 0.8074, 0.6434], ["O", 0.1346, 0.811, 0.6316], ["O", 0.356, 0.7471, 0.9137], ["Hf", 0.2172, 0.5409, 0.9365], ["O", 0.3571, 0.3056, 0.6255], ["N", 0.5414, 0.0195, 0.6336], ["O", 0.2926, 0.8032, 0.6647], ["B", 0.3873, 0.0646, 0.9505], ["O", 0.7848, 0.0755, 0.6313], ["O", 0.7777, 0.3603, 0.6827], ["O", 0.3642, 0.5929, 0.806], ["O", 0.712, 0.8044, 0.7523], ["O", 0.3303, 0.4763, 0.9156], ["O", 0.9313, 0.926, 0.6283], ["B", 0.8193, 0.6902, 0.9401], ["B", 0.6733, 0.1751, 0.7966], ["B", 0.6057, 0.1966, 0.7499], ["O", 0.0493, 0.6749, 0.6729], ["B", 0.6037, 0.4474, 0.9459], ["B", 0.155, 0.7592, 0.7707], ["N", 0.7127, 0.2568, 0.7707]]}, "definitions": "The barrier for holes is the channel's valence edge less the insulator's, and that for electrons is the insulator's conduction edge less the channel's. By our own rule, the glass's valence edge passes over one filled level for every 20 anions, which in oxides usually puts it 0.2 to 0.7 eV under the highest, and with nitrogen can put it further. Its conduction edge passes over up to as many empty levels that are spread over fewer than ten atoms.", "run_times": ["r²SCAN and HSE06 on the channel's crystal (4 atoms): 11 s on 16 vCPUs (Intel Xeon).", "melt, quench and vibrations of the glass with PET-MAD, 6 runs (126 atoms): 2,631 to 3,437 s each on 4 vCPUs (AMD EPYC).", "r²SCAN relaxation of the glass in the DFT code, 6 runs (126 atoms): 269 to 983 s each on 16 vCPUs (AMD EPYC, Intel Xeon).", "levels of the glass in the DFT code, once with HSE06 and twice with dielectric-dependent PBE0, 6 runs (126 atoms): 377 to 813 s each on 16 vCPUs (AMD EPYC, Intel Xeon).", "melt and quench of the insulator on the channel with PET-MAD, 10 runs (303 atoms): 735 to 3,627 s each on 16 vCPUs (AMD EPYC, Intel Xeon).", "r²SCAN relaxation of the stack in the DFT code, 10 runs (393 atoms): 541 to 1,406 s each on 16 vCPUs (AMD EPYC, Intel Xeon)."]}